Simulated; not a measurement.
{"formula": "SrAg3Al3", "space_group": "P2_1/m", "property": "relaxed structure and formation energy", "method": {"name": "r²SCAN", "program": "dft", "known_error": "On alloys and other crystals with few anions or none in our tests, it missed measured formation enthalpies by 0.05 eV per atom and volumes by 1.5% on average. Its competing phases and elements may have used any of our builds. Put on one zero, their energies agreed within 0.13 meV per atom in nine of ten, but about one magnetic run in fifty ended in another state."}, "notes": ["A learned potential took the relaxation's first steps, and DFT finished it. No distortion of lower symmetry was looked for, except any that an order of spins or orbitals brings, so the crystal may be unstable against one.", "The hull is built from a list of measured and predicted phases of these elements, in the same method. Most of those were relaxed by a learned potential and then loosely by DFT, which in a few left the potential's cell as it was.", "In our tests the cohesive energies of 22 transition metals missed by 0.4 eV per atom on average, and a compound carries its elements' errors in proportion.", "The states at the Fermi level are averaged over about 0.1 eV.", "A label such as Ag1 counts that element's sites, in the structure's order.", "The formation energy is relative to fcc Sr (ferromagnetic in r²SCAN, unlike the real metal; the moments lower that metal by about 8 meV per Sr atom), fcc Ag and fcc Al.", "Our list of phases has no other structure of this formula, so none was compared."], "values": {"formation_energy_eV_per_atom": -0.158, "energy_above_hull_meV_per_atom": 108, "cohesive_energy_eV_per_atom": 3.18, "band_gap_eV": 0.0, "states_at_fermi_level_per_eV_per_atom": 0.27, "unenhanced_sommerfeld_coefficient_mJ_per_K2_per_mol_of_atoms": 0.64, "density_g_per_cm3": 5.68, "volume_Å3_per_atom": 20.55, "magnetic_order": "none", "dimensions_of_bonding": 3, "is_polar": false, "nearest_neighbours_Å": {"Ag–Al": 2.54, "Sr–Al": 3.24}, "neighbours": {"Sr": "4 Al (1 at 3.24, 2 at 3.44 and 1 at 3.68 Å), 9 Ag at 3.35 to 3.52 Å and 2 Sr at 3.89 Å", "Ag1": "4 Al (1 at 2.66, 1 at 2.71 and 2 at 2.77 Å), 3 Ag (2 at 2.88 and 1 at 2.97 Å) and 3 Sr (1 at 3.35 and 2 at 3.45 Å)", "Ag2": "2 Al at 2.74 and 2.76 Å, 5 Ag (2 at 2.88 and 3 at 2.97 Å) and 3 Sr (2 at 3.46 and 1 at 3.52 Å)", "Ag3": "5 Al at 2.54 to 2.80 Å, 2 Ag at 2.74 Å and 3 Sr (1 at 3.39 and 2 at 3.50 Å)", "Al1": "4 Ag (3 at 2.71 and 1 at 2.72 Å), 6 Al at 2.77 to 2.96 Å and 1 Sr at 3.24 Å", "Al2": "4 Ag (1 at 2.76, 2 at 2.77 and 1 at 2.80 Å), 6 Al at 2.77 to 3.17 Å and 1 Sr at 3.68 Å", "Al3": "3 Ag (1 at 2.54, 1 at 2.66 and 1 at 2.74 Å), 6 Al (3 at 2.77, 2 at 2.96 and 1 at 3.17 Å) and 2 Sr at 3.44 Å"}, "lowest_mixture_of_other_formulas": [{"formula": "SrAg2Al3", "space_group": "P6/mmm", "share_of_atoms": 0.643, "formation_energy_eV_per_atom": -0.302, "structure_is_from": "Alexandria"}, {"formula": "SrAg8Al4", "space_group": "I4/mmm", "share_of_atoms": 0.279, "formation_energy_eV_per_atom": -0.176, "structure_is_from": "OQMD"}, {"formula": "Sr2Ag6Al3", "space_group": "R-3c", "share_of_atoms": 0.079, "formation_energy_eV_per_atom": -0.286, "structure_is_by_analogy": true}], "energy_above_that_mixture_meV_per_atom": 108}, "structure": {"cell": {"a": 7.147, "b": 4.652, "c": 8.654, "beta": 90.94}, "sites": [["Sr", "2e", 0.0814, 0.25, 0.1683], ["Ag", "2e", 0.2739, 0.25, 0.8179], ["Ag", "2e", 0.6287, 0.25, 0.0021], ["Ag", "2e", 0.9058, 0.25, 0.53], ["Al", "2e", 0.285, 0.25, 0.5051], ["Al", "2e", 0.6027, 0.25, 0.3201], ["Al", "2e", 0.6078, 0.25, 0.6859]], "relaxed_in": "r²SCAN", "before_relaxation": {"source": "a calculated one from the Alexandria database", "space_group": "P2_1/m", "cell": {"a": 7.137, "b": 4.662, "c": 8.802, "beta": 91.85}, "sites": [["Sr", "2e", 0.0873, 0.25, 0.1655], ["Ag", "2e", 0.2607, 0.25, 0.8141], ["Ag", "2e", 0.6288, 0.25, 0.0028], ["Ag", "2e", 0.9054, 0.25, 0.5363], ["Al", "2e", 0.2893, 0.25, 0.5021], ["Al", "2e", 0.6055, 0.25, 0.3136], ["Al", "2e", 0.606, 0.25, 0.6931]]}}, "notes_on_the_results": {"notes": ["No lower state came from starting with parallel spins.", "Its electrons could fill whole bands, but these overlap the next by at least 1.20 eV."]}, "run_times": {"relaxation_and_ground_state": ["The learned potential PET-MAD, first guess at the structure, which DFT may not use (14 atoms): 12 s on 4 vCPUs (AMD EPYC).", "r²SCAN single point, 2 runs (14 atoms): 16 s (120 k-points, light settings) and 23 s (36 k-points, spin-polarised) on 4 vCPUs (Intel Xeon).", "r²SCAN single point, 3 runs (14 atoms): from 12 s (120 k-points, spin-polarised, light settings) to 25 s (320 k-points) on 16 vCPUs (Intel Xeon), summing to 50 s.", "r²SCAN relaxation (14 atoms, 144 k-points, 6 steps): 21 s on 16 vCPUs (Intel Xeon).", "r²SCAN single point with band energies (14 atoms, 144 k-points, bands at 228 k-points): 13 s on 16 vCPUs (Intel Xeon).", "Together these used 26 vCPU-minutes."]}}